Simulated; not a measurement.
{"formula": "Ba2MnGaTe5", "space_group": "Cmc2_1", "property": "band gap", "method": {"name": "HSE06, without phonons or spin–orbit coupling", "program": "dft", "known_error": "In our tests HSE06 left no gap in two magnets that are measured to have one of about 1 eV or more."}, "notes": ["The calculation keeps the crystal's symmetry, so it could miss a gap that needs orbitals or charges to order, or atoms to pair.", "The remaining notes are on the crystal's structure and ground state.", "r²SCAN+rVV10 can give a metal moments that are too large, or that the real one lacks, and can choose the wrong order."], "caution": "The crystal's structure or ground state is in some doubt; see the notes after the results.", "structure": {"cell": {"a": 4.331, "b": 21.136, "c": 13.38}, "sites": [["Ba", "4a", 0, 0.1201, 0], ["Ba", "4a", 0, 0.1174, 0.3811], ["Mn", "4a", 0, 0.224, 0.6564], ["Ga", "4a", 0, 0.435, 0.2329], ["Te", "4a", 0, 0.0394, 0.6254], ["Te", "4a", 0, 0.2852, 0.0228], ["Te", "4a", 0, 0.3111, 0.2832], ["Te", "4a", 0, 0.3509, 0.6901], ["Te", "4a", 0, 0.4909, 0.4044]], "relaxed_in": "r²SCAN+rVV10", "starting_structure": "a calculated one from the Alexandria database"}, "values": {"band_gap_eV": 0.0}, "ground_state": {"method": "r²SCAN+rVV10", "program": "dft", "energy_above_hull_meV_per_atom": 69, "band_gap_eV": 0.0, "band_gap_with_spin_orbit_eV": 0.0, "magnetic_order": "ferromagnetic", "kind_of_order_is_decided_in_this_method": false}, "notes_on_the_results": {"notes": ["The valence and conduction bands overlap, by at least 0.36 eV.", "It isn't counted as a half-metal in HSE06: the minority spin has a gap of 1.39 eV, but the Fermi level lies at or beyond its lower edge.", "The remaining notes are on the crystal's structure and ground state.", "The crystal's relaxation moved far from the starting structure.", "The magnetic order is undecided, since the lowest states are too close to rank with confidence."]}, "run_times": {"this_property": ["HSE06 single point with band energies, 2 runs (18 atoms, 20 k-points, bands at 6 k-points, spin-polarised): 77 to 83 s each on 32 vCPUs (AMD EPYC).", "PBEsol+U single point, 2 runs (18 atoms, 10 k-points, spin-polarised): 23 to 28 s each on 4 vCPUs (AMD EPYC).", "PBEsol+U search for the lowest filling of the orbitals (18 atoms, 10 k-points, spin-polarised, light settings): 47 s on 4 vCPUs (AMD EPYC).", "Together these used 92 vCPU-minutes."]}}